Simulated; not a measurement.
{"formula": "MgZnSe2", "space_group": "P-4m2", "property": "a dopant's or impurity's charge states, levels and formation energy", "of": {"defect": "interstitial As"}, "series": ["Guests between the atoms in MgZnSe2 (P-4m2)", "As between the atoms in different crystals"], "results": {"r²SCAN+rVV10": {"method": {"name": "r²SCAN+rVV10 supercell at one k-point, searched from several starting structures in PBEsol, corrected for its size, and set against HSE06's band edges, with the energies of the states that are stable or nearly so from a larger supercell of 96 atoms", "program": "VASP 6.6.1 for the supercells and the alignment of the band edges, and our DFT code for the host's permittivities, gap in HSE06 and competing phases, with our own scripts for the search, the relaxations and the size correction", "known_error": "As it's run here, against 10 measured levels of interstitials (all in Si or Ge), this method was 0.08 eV off on average, or 7% of the gap (18% at worst), where guessing mid-gap is 27% off. Any that it didn't find in the gap (2) count as at its edge. That passed our mark. The tests of the method as it's run here weren't blind: the calculation, and our rules for which values count, were refined after results on those cases had been seen, though nothing was fitted to them. Formation energies were checked only for 8 interstitial 3d metals in Si, and were 0.43 eV (16%) from measured ones on average, and mostly too low.", "formation_energies": "They are VASP's, all lowered by 0.03 eV, which is our DFT code's difference from it on single points at a charge of +1, each with its own elements. That is because VASP's PAW files here are lighter."}, "values": {"host_band_gap_in_HSE06_eV": 2.94, "stable_charges": [3, 2, 1, 0, -1], "transition_levels": [{"charges": "+3/+2", "above_valence_band_eV": 0.48, "below_conduction_band_eV": 2.47}, {"charges": "+2/+1", "above_valence_band_eV": 0.53, "below_conduction_band_eV": 2.41}, {"charges": "+1/0", "above_valence_band_eV": 1.55, "below_conduction_band_eV": 1.39}, {"charges": "0/-1", "above_valence_band_eV": 1.98, "below_conduction_band_eV": 0.96}], "formation_energy_with_fermi_level_at_valence_band_top_eV": {"+4": 1.04, "+3": 0.31, "+2": 0.79, "+1": 1.32, "0": 2.87, "-1": 4.85, "-2": 8.59}, "formation_energy_with_fermi_level_in_mid_gap_eV": 2.79, "growth_for_these_energies": {"favours_the_defect": "most", "chemical_potentials_from_elements_at_0_K_eV": {"As": 0.0}, "in_equilibrium_with": ["elemental As"]}, "unpaired_electrons": {"+3": 0, "+2": 1, "+1": 0, "0": 1, "-1": 0}}, "bader_charges": {"method": "Bader's partition of r²SCAN+rVV10's density in our DFT code, on VASP's structures and spins, in units of e. They are usually much smaller than formal charges.", "by_the_cell's_charge": {"+3": {"guest": 0.59, "nearest_neighbours": [{"element": "Se", "count": 3, "mean_charge": -0.85, "in_the_perfect_crystal": -1.25}]}, "+2": {"guest": 0.34, "nearest_neighbours": [{"element": "Se", "count": 2, "mean_charge": -0.81, "in_the_perfect_crystal": -1.25}]}, "+1": {"guest": 0.02, "nearest_neighbours": [{"element": "Zn", "count": 1, "mean_charge": 0.71, "in_the_perfect_crystal": 0.85}, {"element": "Se", "count": 2, "mean_charge": -1.0, "in_the_perfect_crystal": -1.25}]}, "0": {"guest": -0.45, "nearest_neighbours": [{"element": "Mg", "count": 2, "mean_charge": 1.65, "in_the_perfect_crystal": 1.64}, {"element": "Zn", "count": 1, "mean_charge": 0.75, "in_the_perfect_crystal": 0.85}, {"element": "Se", "count": 1, "mean_charge": -0.91, "in_the_perfect_crystal": -1.25}]}, "−1": {"guest": -0.94, "nearest_neighbours": [{"element": "Mg", "count": 2, "mean_charge": 1.65, "in_the_perfect_crystal": 1.65}, {"element": "Zn", "count": 1, "mean_charge": 0.73, "in_the_perfect_crystal": 0.85}, {"element": "Se", "count": 1, "mean_charge": -0.99, "in_the_perfect_crystal": -1.25}]}}}, "second_code": {"method": "Our DFT code repeated the stable states in r²SCAN+rVV10 as single points on VASP's structures and spins, with its own PAW files and its own energies of the elements. It then searched each for a lower electronic state, with the spin free and the atoms held. The structures, the band edges, any change in a larger supercell and any hydrogen-like estimate are taken from the first calculation, so those aren't checked.", "levels_above_valence_band": {"(+3/+2)": {"VASP_eV": 0.48, "dft_eV": 0.48, "difference_as_percent_of_the_gap": 0.0}, "(+2/+1)": {"VASP_eV": 0.53, "dft_eV": 0.53, "difference_as_percent_of_the_gap": 0.0}, "(+1/0)": {"VASP_eV": 1.55, "dft_eV": 1.56, "difference_as_percent_of_the_gap": 0.5}, "(0/−1)": {"VASP_eV": 1.98, "dft_eV": 1.98, "difference_as_percent_of_the_gap": 0.0}}, "formation_energy_from_the_elements_in_mid_gap": {"VASP_eV": 2.82, "dft_eV": 2.79, "difference_as_percent": -1.1}, "search_by_charge": {"+3": "It found no state more than 0.05 eV lower.", "+2": "It found no state more than 0.05 eV lower.", "+1": "It found no state more than 0.05 eV lower.", "0": "It found no state more than 0.05 eV lower.", "−1": "It found no state more than 0.05 eV lower."}}, "g0w0": {"method": "Our DFT code ran G₀W₀ from r²SCAN, without spin–orbit coupling, on the host's own cell, with a k-mesh of 4×4×3, and on the defect's closed shells, with the supercell's 48 sites and one k-point. A closed shell's quasiparticle gives the level with the atoms held, and our own code corrects that for the cell's size, taking its charge as a point. VASP's energy of the relaxation that follows is added where an electron leaves, and subtracted where one arrives. A level that takes several electrons at once is the mean of its steps. These levels weren't converged in the cell's size or checked against measurements, and a d or f level can depend strongly on the functional from which G₀W₀ starts.", "host's_gap_eV": 3.52, "levels": {"(+3/+2)": {"r²SCAN+rVV10's_level_as_percent_of_HSE06's_gap": 16, "G₀W₀'s_level_above_its_valence_band_eV": 0.79, "as_percent_of_its_gap": 22, "steps": [{"from_charge": 3, "to_charge": 2, "G₀W₀'s_level_with_the_atoms_held_eV": 1.53, "r²SCAN+rVV10's_relaxation_energy_eV": 0.78, "change_in_a_larger_supercell_eV": 0.03}]}, "(+2/+1)": {"r²SCAN+rVV10's_level_as_percent_of_HSE06's_gap": 18, "G₀W₀'s_level_above_its_valence_band_eV": 0.74, "as_percent_of_its_gap": 21, "steps": [{"from_charge": 1, "to_charge": 2, "G₀W₀'s_level_with_the_atoms_held_eV": 0.14, "r²SCAN+rVV10's_relaxation_energy_eV": 0.63, "change_in_a_larger_supercell_eV": -0.03}]}, "(+1/0)": {"r²SCAN+rVV10's_level_as_percent_of_HSE06's_gap": 53, "G₀W₀'s_level_above_its_valence_band_eV": 1.98, "as_percent_of_its_gap": 56, "steps": [{"from_charge": 1, "to_charge": 0, "G₀W₀'s_level_with_the_atoms_held_eV": 3.32, "r²SCAN+rVV10's_relaxation_energy_eV": 1.31, "change_in_a_larger_supercell_eV": -0.03}]}, "(0/−1)": {"r²SCAN+rVV10's_level_as_percent_of_HSE06's_gap": 67, "G₀W₀'s_level_above_its_valence_band_eV": 2.35, "as_percent_of_its_gap": 67, "steps": [{"from_charge": -1, "to_charge": 0, "G₀W₀'s_level_with_the_atoms_held_eV": 1.7, "r²SCAN+rVV10's_relaxation_energy_eV": 0.49, "change_in_a_larger_supercell_eV": 0.16}]}}}}, "HSE06": {"method": {"name": "HSE06 supercell at one k-point, with the atoms relaxed from where r²SCAN+rVV10 left them after a search in PBEsol, and corrected for its size, with r²SCAN+rVV10's changes of energy in a larger supercell of 96 atoms", "program": "Our DFT code, after the semilocal runs in VASP 6.6.1, with our own scripts for the search, the relaxations and the size correction", "known_error": "As it's run here, against 9 measured levels of interstitials (all in Si or Ge), this method was 0.13 eV off on average, or 12% of the gap (28% at worst), where guessing mid-gap is 26% off. Any that it didn't find in the gap (2) count as at its edge. That missed our pass mark, since it lacked over a fifth of the levels. It gave no value for 1 more. The tests of the method as it's run here weren't blind: the calculation, and our rules for which values count, were refined after results on those cases had been seen, though nothing was fitted to them."}, "values": {"host_band_gap_eV": 2.94, "stable_charges": [3, 2, 1, 0, -1], "transition_levels": [{"charges": "+3/+2", "above_valence_band_eV": 0.53, "below_conduction_band_eV": 2.41}, {"charges": "+2/+1", "above_valence_band_eV": 0.54, "below_conduction_band_eV": 2.4}, {"charges": "+1/0", "above_valence_band_eV": 1.65, "below_conduction_band_eV": 1.29}, {"charges": "0/-1", "above_valence_band_eV": 1.99, "below_conduction_band_eV": 0.95}]}}, "DD-RSH-CAM": {"method": {"name": "DD-RSH-CAM supercell at one k-point, with the atoms relaxed from where r²SCAN+rVV10 left them after a search in PBEsol, and corrected for its size, with r²SCAN+rVV10's changes of energy in a larger supercell of 96 atoms", "program": "Our DFT code, after the semilocal runs in VASP 6.6.1, with our own scripts for the search, the relaxations and the size correction", "known_error": "As it's run here, against 9 measured levels of interstitials (all in Si or Ge), this method was 0.23 eV off on average, or 20% of the gap (54% at worst), and mostly too high, where guessing mid-gap is 26% off. Any that it didn't find in the gap (2) count as at its edge. That missed our pass mark, since it lacked over a fifth of the levels. It gave no value for 1 more. The tests of the method as it's run here weren't blind: the calculation, and our rules for which values count, were refined after results on those cases had been seen, though nothing was fitted to them."}, "values": {"host_band_gap_eV": 3.75, "stable_charges": [3, 2, 1, 0, -1], "transition_levels": [{"charges": "+3/+2", "above_valence_band_eV": 0.9, "below_conduction_band_eV": 2.85}, {"charges": "+2/+1", "above_valence_band_eV": 1.02, "below_conduction_band_eV": 2.74}, {"charges": "+1/0", "above_valence_band_eV": 2.08, "below_conduction_band_eV": 1.67}, {"charges": "0/-1", "above_valence_band_eV": 2.43, "below_conduction_band_eV": 1.33}]}}}, "agreement": "The functionals r²SCAN+rVV10, HSE06 and DD-RSH-CAM agree that this defect can turn positive (a donor level) or negative (an acceptor level), and that it is stable at a charge of +3, +2, +1, 0 and −1. A level counts here however deep it is, and needn't dope the crystal. Of the levels that can be compared, (+2/+1) differs most: r²SCAN+rVV10, HSE06 and DD-RSH-CAM put it 18%, 18% and 27% of the way up their gaps, and differ by 9% of the gap. These results aren't independent: the hybrids start from r²SCAN+rVV10's structures and spins, or from each other's, and try no other charge, and r²SCAN+rVV10 takes HSE06's band edges.", "formation_energy_from_the_elements_in_mid_gap": {"about": "The guest comes from its element at 0 K, and any atom that it replaces returns to its own, so no compound limits their chemical potentials. The Fermi level is in the middle of HSE06's gap, and each method has its own lowest charge there. The elements have r²SCAN's structures and magnetic orders in each method, but for weak moments and moves worth under 0.05 eV, and any change that r²SCAN found in a larger supercell is added in each. Unless it's noted otherwise, the r²SCAN and rev-vdW-DF2 values are VASP's, shifted by our DFT code's difference from it on single points in r²SCAN. The HSE06 value comes from the same code and supercells as its levels, with no dispersion forces. The rev-vdW-DF2 value comes from single points in VASP on r²SCAN's structures and spins, at each charge within 0.5 eV of the lowest in r²SCAN. HSE06's and rev-vdW-DF2's formation energies haven't been checked against measurements.", "r²SCAN+rVV10": {"program": "VASP, shifted towards our DFT code", "charge": 1, "energy_eV": 2.79}, "HSE06": {"program": "our DFT code", "charge": 1, "energy_eV": 2.92, "by_charge_with_fermi_level_at_valence_band_top_eV": {"+3": 0.37, "+2": 0.91, "+1": 1.45, "0": 3.1, "−1": 5.09}}, "rev-vdW-DF2": {"program": "VASP, shifted towards our DFT code", "charge": 1, "energy_eV": 2.69}, "agreement": {"on_the_sign": "they agree", "spread_eV": 0.23, "spread_as_percent_of_the_mean_size": 8}}, "explaining_quantities": {"about": "These are for the first supercell, and the charges that came out stable, except those whose energy is only an estimate. Each functional relaxes from the last one's structure, and stops once it's predicted to gain under 8 meV more (16 in r²SCAN, after its first step), so distances may be a few hundredths of an Å off its own minimum, or still the last one's. One k-point can split bonds that should be equal, by as much as 6% for a soft centre in a narrow gap, and so a splitting of that size doesn't show a real distortion. A guest's move off its site may be false too. Orbitals are Kohn–Sham ones at the supercell's one k-point, which misses the band edges, and count from that functional's own valence-band top with no correction for the cell's charge, so they aren't transition levels. The nearest atoms needn't all be bonded.", "host_band_edges_on_r²SCAN+rVV10's_structure_with_the_mean_potentials_aligned": {"r²SCAN+rVV10": {"valence_band_top_eV": 0.0, "conduction_band_bottom_eV": 2.42}, "HSE06": {"valence_band_top_eV": -0.35, "conduction_band_bottom_eV": 2.6}}, "host_static_permittivity_in_r²SCAN_principal_values": [7.8, 8.1, 8.1], "r²SCAN+rVV10": {"moments_and_shares": "within VASP's atomic spheres", "by_charge": {"+3": {"nearest_atoms_Å": {"Se": [2.45, 2.46, 2.72, 2.99]}, "largest_move_of_a_host_atom_Å": 2.83, "the_cell's_moment_μB": 0, "highest_filled_orbital": {"eV": 0.06, "percent_on_the_guest": 14}, "lowest_empty_orbital": {"eV": 1.6, "percent_on_the_guest": 45}}, "+2": {"nearest_atoms_Å": {"Se": [2.45, 2.45, 3.06], "Mg": [3.09]}, "largest_move_of_a_host_atom_Å": 2.58, "the_cell's_moment_μB": 1, "moment_on_the_guest_μB": 0.35, "highest_filled_orbital": {"eV": 0.46, "percent_on_the_guest": 40}, "lowest_empty_orbital": {"eV": 1.57, "percent_on_the_guest": 56}}, "+1": {"nearest_atoms_Å": {"Zn": [2.33], "Se": [2.45, 2.45], "Mg": [3.07]}, "largest_move_of_a_host_atom_Å": 1.21, "the_cell's_moment_μB": 0, "highest_filled_orbital": {"eV": 0.45, "percent_on_the_guest": 29}, "lowest_empty_orbital": {"eV": 2.48, "percent_on_the_guest": 41}}, "0": {"nearest_atoms_Å": {"Zn": [2.35], "Se": [2.38], "Mg": [2.68, 2.85]}, "largest_move_of_a_host_atom_Å": 1.15, "the_cell's_moment_μB": 1, "moment_on_the_guest_μB": 0.31, "highest_filled_orbital": {"eV": 0.76, "percent_on_the_guest": 32}, "lowest_empty_orbital": {"eV": 1.58, "percent_on_the_guest": 51}}, "-1": {"nearest_atoms_Å": {"Zn": [2.31], "Se": [2.46], "Mg": [2.61, 2.65]}, "largest_move_of_a_host_atom_Å": 1.2, "the_cell's_moment_μB": 0, "highest_filled_orbital": {"eV": 1.13, "percent_on_the_guest": 44}, "lowest_empty_orbital": {"eV": 3.46, "percent_on_the_guest": 1}}}}, "HSE06": {"moments_and_shares": "Hirshfeld's and Voronoi's, in our DFT code", "by_charge": {"+3": {"nearest_atoms_Å": {"Se": [2.4, 2.41, 2.55], "Mg": [3.11]}, "largest_move_of_a_host_atom_Å": 2.82, "the_cell's_moment_μB": 0, "highest_filled_orbital": {"eV": 0.15, "percent_on_the_guest": 12}, "lowest_empty_orbital": {"eV": 2.46, "percent_on_the_guest": 38}}, "+2": {"nearest_atoms_Å": {"Se": [2.41, 2.41, 3.04], "Mg": [3.11]}, "largest_move_of_a_host_atom_Å": 2.59, "the_cell's_moment_μB": 1, "moment_on_the_guest_μB": 0.61, "highest_filled_orbital": {"eV": 0.5, "percent_on_the_guest": 41}, "lowest_empty_orbital": {"eV": 2.15, "percent_on_the_guest": 55}}, "+1": {"nearest_atoms_Å": {"Zn": [2.36], "Se": [2.43, 2.43], "Mg": [3.06]}, "largest_move_of_a_host_atom_Å": 1.22, "the_cell's_moment_μB": 0, "highest_filled_orbital": {"eV": 0.52, "percent_on_the_guest": 29}, "lowest_empty_orbital": {"eV": 3.21, "percent_on_the_guest": 34}}, "0": {"nearest_atoms_Å": {"Zn": [2.36], "Se": [2.37], "Mg": [2.68, 2.87]}, "largest_move_of_a_host_atom_Å": 1.17, "the_cell's_moment_μB": 1, "moment_on_the_guest_μB": 0.55, "highest_filled_orbital": {"eV": 0.84, "percent_on_the_guest": 34}, "lowest_empty_orbital": {"eV": 2.19, "percent_on_the_guest": 50}}, "-1": {"nearest_atoms_Å": {"Zn": [2.33], "Se": [2.45], "Mg": [2.6, 2.64]}, "largest_move_of_a_host_atom_Å": 1.21, "the_cell's_moment_μB": 0, "highest_filled_orbital": {"eV": 1.21, "percent_on_the_guest": 43}, "lowest_empty_orbital": {"eV": 4.05, "percent_on_the_guest": 1}}}}, "DD-RSH-CAM": {"moments_and_shares": "Hirshfeld's and Voronoi's, in our DFT code", "by_charge": {"+3": {"nearest_atoms_Å": {"Se": [2.39, 2.39, 2.56], "Mg": [3.11]}, "largest_move_of_a_host_atom_Å": 2.82, "the_cell's_moment_μB": 0, "highest_filled_orbital": {"eV": 0.23, "percent_on_the_guest": 13}, "lowest_empty_orbital": {"eV": 3.13, "percent_on_the_guest": 38}}, "+2": {"nearest_atoms_Å": {"Se": [2.4, 2.4, 3.05], "Mg": [3.11]}, "largest_move_of_a_host_atom_Å": 2.59, "the_cell's_moment_μB": 1, "moment_on_the_guest_μB": 0.62, "highest_filled_orbital": {"eV": 0.56, "percent_on_the_guest": 42}, "lowest_empty_orbital": {"eV": 2.86, "percent_on_the_guest": 55}}, "+1": {"nearest_atoms_Å": {"Zn": [2.38], "Se": [2.42, 2.42], "Mg": [3.07]}, "largest_move_of_a_host_atom_Å": 1.25, "the_cell's_moment_μB": 0, "highest_filled_orbital": {"eV": 0.62, "percent_on_the_guest": 31}, "lowest_empty_orbital": {"eV": 3.95, "percent_on_the_guest": 34}}, "0": {"nearest_atoms_Å": {"Se": [2.35], "Zn": [2.39], "Mg": [2.68, 2.88]}, "largest_move_of_a_host_atom_Å": 1.15, "the_cell's_moment_μB": 1, "moment_on_the_guest_μB": 0.57, "highest_filled_orbital": {"eV": 0.98, "percent_on_the_guest": 36}, "lowest_empty_orbital": {"eV": 2.94, "percent_on_the_guest": 50}}, "-1": {"nearest_atoms_Å": {"Zn": [2.35], "Se": [2.43], "Mg": [2.6, 2.64]}, "largest_move_of_a_host_atom_Å": 1.19, "the_cell's_moment_μB": 0, "highest_filled_orbital": {"eV": 1.36, "percent_on_the_guest": 43}, "lowest_empty_orbital": {"eV": 4.83, "percent_on_the_guest": 1}}}}}, "structure": {"host": {"relaxed_in": "r²SCAN+rVV10", "relaxed_by": "our DFT code", "cell": {"a": 4.081, "c": 5.816}, "sites": [["Mg", "1a", 0, 0, 0], ["Zn", "1c", 0.5, 0.5, 0.5], ["Se", "2g", 0, 0.5, 0.2628]], "starting_structure": "an ordered model of a disordered alloy, made by putting other elements into a structure from the Materials Project or the Crystallography Open Database and relaxing it with the learned potential PET-OMat"}, "defect_in_r²SCAN+rVV10": {"supercell_vectors_Å": [[-4.081, -8.161, -5.816], [4.081, -8.161, 5.816], [-8.161, 4.081, 5.816]], "the_16_nearest_atoms_from_the_guest_by_charge_Å": {"+3": [["Se", 0.09, -2.0, 1.41], ["Se", 0.08, 2.0, 1.43], ["Se", 2.12, 0.0, -1.71], ["Se", -2.24, -0.02, -1.98], ["Mg", -0.01, -0.01, -3.07], ["Zn", -2.1, -2.02, 2.7], ["Mg", 0.0, 3.99, -0.26], ["Zn", -2.08, 2.0, 2.77], ["Mg", 0.0, -4.0, -0.29], ["Zn", 2.22, 1.99, 2.78], ["Zn", 2.22, -2.02, 2.8], ["Mg", -4.14, -0.02, -0.2], ["Mg", 4.24, -0.01, -0.12], ["Zn", 2.17, 2.23, -3.17], ["Zn", 2.19, -2.22, -3.17], ["Zn", -2.19, 2.18, -3.25]], "+2": [["Se", -0.56, 2.03, 1.25], ["Se", -0.57, -2.04, 1.22], ["Se", 1.93, -0.06, -2.37], ["Mg", -0.44, -0.06, -3.06], ["Se", -2.71, -0.06, -2.16], ["Mg", 3.58, -0.03, -0.4], ["Zn", 1.6, 2.04, 2.52], ["Zn", 1.57, -2.07, 2.53], ["Mg", -0.54, 3.93, -0.53], ["Mg", -0.55, -3.99, -0.52], ["Se", 1.53, -0.01, 3.81], ["Zn", -2.7, 1.99, 2.55], ["Se", 3.54, 2.05, 1.04], ["Se", 3.52, -2.09, 1.07], ["Zn", -2.72, -2.04, 2.51], ["Zn", 1.72, 2.16, -3.53]], "+1": [["Zn", -1.93, 1.11, -0.7], ["Se", 1.3, 0.07, -2.08], ["Se", -0.92, -2.15, 0.71], ["Mg", 1.11, -1.77, 2.25], ["Se", -1.28, 2.79, 0.9], ["Mg", 0.91, 2.2, 2.14], ["Zn", 3.28, 0.23, -0.55], ["Se", 3.14, -1.86, 0.72], ["Se", 3.03, 2.29, 0.74], ["Se", 0.97, 0.26, 3.76], ["Mg", -3.05, -1.76, 2.2], ["Se", -3.48, 0.41, -2.26], ["Mg", 0.94, -1.94, -3.65], ["Zn", -1.02, -4.0, -0.94], ["Mg", 0.96, 2.25, -3.51], ["Se", 1.1, -3.92, -2.1]], "0": [["Zn", 0.36, 1.06, -2.06], ["Se", 0.11, -2.38, 0.02], ["Mg", -1.92, -1.27, 1.37], ["Mg", 2.19, -1.34, 1.23], ["Se", 0.21, 3.0, -0.4], ["Mg", -1.79, 2.71, 1.19], ["Se", 2.2, 0.75, 2.69], ["Se", -1.95, 0.79, 2.88], ["Mg", 2.24, 2.75, 1.09], ["Se", -1.82, 0.77, -3.17], ["Se", -3.81, -1.31, -0.36], ["Se", 2.38, 0.8, -3.29], ["Zn", 0.18, 0.77, 4.1], ["Zn", 0.2, -3.7, -1.98], ["Zn", -3.83, 0.74, -1.72], ["Se", 4.18, -1.23, -0.33]], "-1": [["Zn", 0.98, 0.01, 2.1], ["Se", -2.46, 0.0, 0.06], ["Mg", -1.23, 1.97, -1.18], ["Mg", -1.31, -1.99, -1.15], ["Se", 3.03, 0.01, 0.52], ["Mg", 2.43, -1.9, -1.04], ["Mg", 2.59, 1.89, -1.14], ["Se", 0.62, -2.16, -2.83], ["Se", 0.72, 2.07, -2.88], ["Se", 0.8, -2.1, 3.31], ["Se", 0.72, 2.09, 3.34], ["Zn", 0.67, -0.06, -4.11], ["Se", -1.41, 3.95, 0.44], ["Se", -1.29, -4.0, 0.44], ["Zn", -3.74, 0.0, 2.07], ["Zn", 0.62, 3.99, 1.78]]}}}, "notes": {"on all the methods": ["Charges from +5 to −3 were calculated, in a supercell of 48 atoms whose images lie 10.8 Å apart. There, at one mean-value k-point, away from Γ, VASP relaxed 214 defect structures with PBEsol, and then, with r²SCAN+rVV10, the best at each charge that the defect held. A relaxation stops, often at its first step in the second functional, once it is predicted to gain under 4 meV more in the first or 8 meV in the second (16 after its first step), and that gain is counted. One that runs out of steps may have up to 50 meV left. The size correction (after Kumagai and Oba) uses a static permittivity of 7.8 to 8.1 by axis. Of the structures in PBEsol, 120 began from random places, at charges of +3, +2, +1, 0 and −1. An earlier best structure at each such charge was also relaxed further in PBEsol, towards a tolerance of 0.2 meV. Where PBEsol left other forms near the best there, the lowest few were relaxed in r²SCAN+rVV10 too. Last, 19 in PBEsol began from the best structure of a nearby charge. That stage found no clearly lower state that is counted. Since the first supercell's size can decide between close structures, three more of them, at charges of 0 and −1, were relaxed in r²SCAN+rVV10 in a larger one too. So was one that came of relaxing a winner's structure at a nearby charge in the first supercell, at a charge of +1. For the charge 0 such a structure lies 0.19 eV (6% of HSE06's gap) below the earlier choice there, and about level with it in the first supercell. It takes that one's place in both cells. A structure that was replaced didn't go on to the hybrids, in which it could be the lower.", "At a charge of +5 and −3 at least one starting structure didn't settle, or moved atoms too far out for this cell, and is left out.", "Only its likeliest places and some random ones were calculated, so a lower one may have been missed.", "A guest that takes a host atom's site, and leaves that atom between the others, can count as this defect too, but the search often misses such forms. The values aren't compared with those of the two as separate defects, which may cost less.", "At a charge of +3 it has in effect taken one Mg's site in the first supercell, so the atom without a site is the host's.", "At a charge of +2 it has pushed one Mg so far that it may have taken that atom's site, and left that atom as the interstitial. The two may then cost less apart.", "Only the nearest neighbours are listed, so longer bonds may be left out.", "Every value leaves out spin–orbit coupling, which in r²SCAN+rVV10 narrows the host's gap by 0.12 eV (5%).", "The host was relaxed with its symmetry kept. On a coarser k-mesh that both codes took, VASP's gap with the supercell's PAW files differs from our DFT code's in HSE06 by −0.015 eV (−0.5%), and in DD-RSH-CAM by −0.023 eV (−0.6%).", "DD-RSH-CAM's share of exact exchange comes from the electronic permittivity in r²SCAN, and wasn't made self-consistent. Fitted to the screening in the random-phase approximation on r²SCAN's bands, its inverse range is 1.19 Å⁻¹.", "The search can still miss a lower structure. In 91 settled defects of a random sample, twelve further random starting structures at each charge that they held lowered the least energy at some Fermi level by over 0.1 eV in 11, in r²SCAN's first supercell. The median of those falls was 0.4 eV (17% of the gap), and the largest 1.9 eV. Counting unstable charges too, 27 of 424 states fell by over 0.1 eV. This record's search had one more round than was tested there, and how often that still misses a structure wasn't measured.", "To scale any error here, 0.1 eV is 3.4% of this crystal's gap in HSE06. The tests and other runs of ours that the methods' notes cite mostly used earlier builds of the programs."], "on r²SCAN+rVV10": ["Aligned by the mean electrostatic potential, HSE06's valence-band top lies 0.35 eV below r²SCAN+rVV10's, and its conduction-band bottom 0.18 eV above r²SCAN+rVV10's, whose gap is 2.42 eV with the supercell's settings. Unless it is said below, a deep level stays put while those edges move, so its depth changes by that edge's shift.", "With r²SCAN+rVV10, VASP also relaxed the states that are stable or nearly so in a larger supercell, of 96 atoms whose images lie 14.2 Å apart, and corrected them likewise. That changed their energies by 0.00 eV at +3, +0.03 eV at +2, 0.00 eV at +1, −0.02 eV at 0 and +0.13 eV at −1. The results include those changes, while the structures and the relaxation that follows a capture are the first cell's. Any other charge takes the change of the nearest one that was repeated, or of that one's earlier structure where the larger cell chose another. Counting from the valence-band top, and with the structures that the larger cell chose, the first cell alone gave (+3/+2) at 0.44 eV; (+2/+1) at 0.56 eV; (+1/0) at 1.57 eV; (0/−1) at 1.82 eV. A still larger cell might move (0/−1) by up to as much again, either way.", "At a charge of −1, it has 1 Zn at 2.31 Å, 1 Se at 2.46 Å and 2 Mg at 2.61 to 2.65 Å, and one Se atom has moved 1.2 Å away from it. At a charge of 0, with one unpaired electron and 58% of the atoms' spin on one As, it has 1 Zn at 2.35 Å, 1 Se at 2.38 Å and 2 Mg at 2.68 to 2.85 Å, and one Se atom has moved 1.2 Å away from it. At a charge of +1, it has 1 Zn at 2.33 Å and 2 Se at 2.45 Å, and one Zn atom has moved 1.2 Å away from it. At a charge of +2, with one unpaired electron and 65% of the atoms' spin on one As, it has 2 Se at 2.45 Å, and one Mg atom has moved 2.6 Å away from it. At a charge of +3, it has 3 Se at 2.45 to 2.72 Å, and one Mg atom has moved 2.8 Å away from it.", "At a charge of 0 the defect can capture a hole from the valence-band top, which frees 1.55 eV. Its luminescence isn't settled, since in one parabola the forces would account for under half of the relaxation within the cell (as where a bond forms or breaks, or more rarely where one k-point sets the two states' unlike orientations apart in energy). The atoms then move, by 18.4 amu^½ Å in mass-weighted distance. Any error in HSE06's gap passes into these energies.", "With the Fermi level at the valence-band top, the formation energy is 2.02 eV at a charge of +5 and 12.19 eV at −3. By these runs those charges are never stable, and in a larger cell the defect may not keep them.", "The size correction reaches 3.9 eV in the first supercell, so the energy at a charge of +4 and +3 is less sure. The charge +2 is stable by only 0.03 eV, which is within this method's error, so it may not be stable at all. HSE06 often makes so wide a gap too narrow, by a few tenths of an eV or, in the widest, by over 2 eV, so levels may lie further from one edge or both than is given, and one just inside the true gap may be missed. The edges' error also passes into the formation energies of charged states, and of those with a shallow or localised carrier.", "The chemical potentials rest on energies at 0 K in r²SCAN+rVV10, by our DFT code, of the elements, the host and any competing phases, each relaxed within its symmetry and searched for lower magnetic states in small cells. Those phases were picked from lists of known and predicted crystals by earlier calculations and learned potentials' estimates, so one may have been missed. Unmeasured cells that seem to be only the host with a little of the guest weren't counted."], "on HSE06": ["Our DFT code then relaxed the perfect cell and nine of the defect's structures in HSE06, on the same lattice but without dispersion forces. The perfect cell's atoms moved by up to 0.01 Å, which gained 0.00 eV, and the defect's structures were given the same moves beforehand. The valence-band top and the gap of 2.94 eV are HSE06's by our DFT code for the crystal's own cell, whose atoms were relaxed likewise, but on a k-mesh and with its symmetry kept. That hardly changed the gap.", "At each structure's end our DFT code searched for a lower electronic state, with the net spin free. The atoms were held in that search, so it can miss a state that is lower only once they have moved. For the states that count it found none more than 0.03 eV lower.", "With r²SCAN+rVV10, VASP also relaxed the states that are stable or nearly so in a larger supercell, of 96 atoms whose images lie 14.2 Å apart, and corrected them likewise. That changed their energies by 0.00 eV at +3, +0.03 eV at +2, 0.00 eV at +1, −0.02 eV at 0 and +0.13 eV at −1. HSE06 wasn't run in that cell, and its energies at those charges are given the same changes. A still larger cell might move a level by up to as much again, either way. Any other charge takes the change of the nearest one that was repeated, or of that one's earlier structure where the larger cell chose another.", "As the Fermi level rises through the gap, the defect's charge goes from +3 to +2, then +1, then 0, then −1. (+3/+2) lies 0.53 eV above the valence-band top and 2.41 eV below the conduction-band bottom. (+2/+1) lies 0.54 eV above the valence-band top and 2.40 eV below the conduction-band bottom. (+1/0) lies 1.65 eV above the valence-band top and 1.29 eV below the conduction-band bottom. (0/−1) lies 1.99 eV above the valence-band top and 0.95 eV below the conduction-band bottom.", "Counting from the valence-band top, the study from r²SCAN+rVV10's energies, in the same gap, has (+3/+2) at 0.48 eV; (+2/+1) at 0.53 eV; (+1/0) at 1.55 eV; (0/−1) at 1.98 eV.", "At a charge of −1, it has 1 Zn at 2.33 Å, 1 Se at 2.45 Å and 2 Mg at 2.60 to 2.64 Å, and one Se atom has moved 1.2 Å away from it. At a charge of 0, with one unpaired electron and 55% of the atoms' spin on one As, it has 1 Zn at 2.36 Å, 1 Se at 2.37 Å and 2 Mg at 2.68 to 2.87 Å, and one Se atom has moved 1.2 Å away from it. At a charge of +1, it has 1 Zn at 2.36 Å, 2 Se at 2.43 Å and 1 Mg at 3.06 Å, and one Zn atom has moved 1.2 Å away from it. At a charge of +2, with one unpaired electron and 61% of the atoms' spin on one As, it has 2 Se at 2.41 Å, and one Mg atom has moved 2.6 Å away from it. At a charge of +3, it has 3 Se at 2.40 to 2.55 Å, and one Mg atom has moved 2.8 Å away from it.", "The defect's own relaxation in HSE06 gained 0.03 eV at +5, 0.02 eV at +4, 0.06 eV at +3, 0.01 eV at +2, 0.01 eV at +1, 0.01 eV at 0, 0.01 eV at −1, 0.01 eV at −2 and 0.01 eV at −3.", "At a charge of 0 the defect can capture a hole from the valence-band top, which frees 1.65 eV. Its luminescence isn't settled, since in one parabola the forces would account for under half of the relaxation within the cell (as where a bond forms or breaks, or more rarely where one k-point sets the two states' unlike orientations apart in energy). The atoms then move, by 18.5 amu^½ Å in mass-weighted distance. Any error in HSE06's gap passes into these energies.", "The charge +2 is stable by only 0.01 eV, which is within this method's error, so it may not be stable at all. HSE06 often makes so wide a gap too narrow, by a few tenths of an eV or, in the widest, by over 2 eV, so levels may lie further from one edge or both than is given, and one just inside the true gap may be missed."], "on DD-RSH-CAM": ["Our DFT code then relaxed the perfect cell and nine of the defect's structures in DD-RSH-CAM, on the same lattice but without dispersion forces. The perfect cell's atoms moved by up to 0.02 Å, which gained 0.04 eV, and the defect's structures were given the same moves beforehand. The valence-band top and the gap of 3.75 eV are DD-RSH-CAM's by our DFT code for the crystal's own cell, whose atoms were relaxed likewise, but on a k-mesh and with its symmetry kept. That widened the gap by 0.01 eV. DD-RSH-CAM's share of exact exchange falls from 100% at short range to 19% at long range, which is the inverse of the crystal's electronic permittivity, and is half way between at 0.4 Å.", "At each structure's end our DFT code searched for a lower electronic state, with the net spin free. The atoms were held in that search, so it can miss a state that is lower only once they have moved. For the states that count it found none more than 0.03 eV lower.", "With r²SCAN+rVV10, VASP also relaxed the states that are stable or nearly so in a larger supercell, of 96 atoms whose images lie 14.2 Å apart, and corrected them likewise. That changed their energies by 0.00 eV at +3, +0.03 eV at +2, 0.00 eV at +1, −0.02 eV at 0 and +0.13 eV at −1. DD-RSH-CAM wasn't run in that cell, and its energies at those charges are given the same changes. A still larger cell might move a level by up to as much again, either way. Any other charge takes the change of the nearest one that was repeated, or of that one's earlier structure where the larger cell chose another.", "As the Fermi level rises through the gap, the defect's charge goes from +3 to +2, then +1, then 0, then −1. (+3/+2) lies 0.90 eV above the valence-band top and 2.85 eV below the conduction-band bottom. (+2/+1) lies 1.02 eV above the valence-band top and 2.74 eV below the conduction-band bottom. (+1/0) lies 2.08 eV above the valence-band top and 1.67 eV below the conduction-band bottom. (0/−1) lies 2.43 eV above the valence-band top and 1.33 eV below the conduction-band bottom.", "Counting from the valence-band top, the study from r²SCAN+rVV10's energies, in HSE06's gap of 2.9 eV, has (+3/+2) at 0.48 eV; (+2/+1) at 0.53 eV; (+1/0) at 1.55 eV; (0/−1) at 1.98 eV. That puts (+3/+2) 2.47 eV, (+2/+1) 2.41 eV, (+1/0) 1.39 eV and (0/−1) 0.96 eV below HSE06's conduction-band bottom.", "At a charge of −1, it has 1 Zn at 2.35 Å, 1 Se at 2.43 Å and 2 Mg at 2.60 to 2.64 Å, and one Se atom has moved 1.2 Å away from it. At a charge of 0, with one unpaired electron and 56% of the atoms' spin on one As, it has 1 Se at 2.35 Å, 1 Zn at 2.39 Å and 1 Mg at 2.68 Å, and one Se atom has moved 1.1 Å away from it. At a charge of +1, it has 1 Zn at 2.38 Å, 2 Se at 2.42 Å and 1 Mg at 3.07 Å, and one Zn atom has moved 1.3 Å away from it. At a charge of +2, with one unpaired electron and 62% of the atoms' spin on one As, it has 2 Se at 2.40 Å, and one Mg atom has moved 2.6 Å away from it. At a charge of +3, it has 3 Se at 2.39 to 2.56 Å, and one Mg atom has moved 2.8 Å away from it.", "At a charge of +5 it can rearrange, but the best such structure that was found misses being stable by 0.75 eV where it comes nearest: it has 4 Se at 2.33 to 2.37 Å, and one Mg atom has moved 3.0 Å away from it.", "The defect's own relaxation in DD-RSH-CAM gained 0.04 eV at +5, 0.03 eV at +4, 0.10 eV at +3, 0.02 eV at +2, 0.03 eV at +1, 0.02 eV at 0, 0.01 eV at −1, 0.01 eV at −2 and 0.01 eV at −3.", "At a charge of 0 the defect can capture a hole from the valence-band top, which frees 2.08 eV. Its luminescence isn't settled, since in one parabola the forces would account for under half of the relaxation within the cell (as where a bond forms or breaks, or more rarely where one k-point sets the two states' unlike orientations apart in energy). The atoms then move, by 18.7 amu^½ Å in mass-weighted distance. Any error in DD-RSH-CAM's gap passes into these energies.", "The charge +2 is stable by only 0.06 eV, which is within this method's error, so it may not be stable at all."]}, "run_times": ["HSE06 single point, with a search for lower states, in our DFT code, 2 runs (48 to 49 atoms): 117 to 129 s each on 8 vCPUs (AMD EPYC).", "HSE06 relaxation, with a search for lower states, in our DFT code, 11 runs (48 to 49 atoms): 86 to 956 s each on 8 vCPUs (AMD EPYC, Intel Xeon).", "HSE06 band edges of the host in our DFT code (4 atoms): 5 s on 16 vCPUs (AMD EPYC).", "HSE06 relaxation of the host's own cell in our DFT code (4 atoms): 27 s on 8 vCPUs (Intel Xeon).", "HSE06 band edges of the host in our DFT code (4 atoms): 19 s on 8 vCPUs (Intel Xeon).", "DD-RSH-CAM single point, with a search for lower states, in our DFT code, 2 runs (48 to 49 atoms): 221 to 377 s each on 8 vCPUs (AMD EPYC, Intel Xeon).", "DD-RSH-CAM relaxation, with a search for lower states, in our DFT code, 11 runs (48 to 49 atoms): 173 to 955 s each on 8 vCPUs (AMD EPYC, Intel Xeon).", "DD-RSH-CAM band edges of the host in our DFT code (4 atoms): 6 s on 16 vCPUs (AMD EPYC).", "DD-RSH-CAM relaxation of the host's own cell in our DFT code (4 atoms): 16 s on 8 vCPUs (Intel Xeon).", "DD-RSH-CAM band edges of the host in our DFT code (4 atoms): 14 s on 8 vCPUs (Intel Xeon).", "HSE06 single point of a reference in our DFT code (2 atoms): 28 s on 8 vCPUs (AMD EPYC).", "r²SCAN+rVV10 single point, with a search for lower states, in our DFT code, 6 runs (48 to 49 atoms): 41 to 164 s each on 8 vCPUs (AMD EPYC, Intel Xeon).", "r²SCAN+rVV10 single point of a reference in our DFT code (2 atoms): 7 s on 8 vCPUs (Intel Xeon).", "G₀W₀ of the host in our DFT code (4 atoms): 22 s on 16 vCPUs (Intel Xeon).", "G₀W₀ of a doped supercell in our DFT code, 3 runs (49 atoms): 161 to 187 s each on 16 vCPUs (AMD EPYC)."]}